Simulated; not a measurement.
{"formula": "Nd2Co(SO4)2(TeO3)2", "space_group": "P-1", "property": "effective masses", "method": {"name": "r²SCAN+U without spin–orbit coupling or phonons, as the bare bands' conductivity masses, averaged over each edge's carriers at 300 K", "program": "Our DFT code and BoltzTraP2 26.3.1"}, "notes": ["A carrier's mass is the harmonic mean over directions.", "The distance to the next band is the least at one k-point, among the states within 0.1 eV of the edge.", "A density-of-states mass is that of one band with both spins which would hold as many carriers.", "Real 4f levels, which are left out, can lie within the gap, and then take the place of a band edge.", "The moments are held in their order, which a real crystal may have lost at 300 K. Another order, even of nearly the same energy, can halve or double a heavy mass.", "Values are capped at 50 mₑ. A heavier mass is only rough, and the interpolation's noise can make it far too light.", "These masses can depend strongly on the U, and with the same U two codes differed by a quarter in one of our tests. Real carriers in such a crystal may hop as small polarons, which are left out.", "Coordinates of k are in the reciprocal axes of the conventional cell.", "The remaining notes are on the crystal's structure and ground state.", "Nd is calculated as trivalent, with its 4f electrons held in the core, so their moment and levels are left out. Its PAW file is pslibrary's, regenerated with an added f projector that was set by agreement with VASP.", "VASP's runs for spin–orbit coupling didn't start from the ground state's filling of the orbitals, and with a U they may have ended in others.", "In our tests on oxides, the gap in r²SCAN with a U missed measured ones by 0.5 eV on average, and was about as often too wide as too narrow.", "The ground state's values with spin–orbit coupling are our DFT code's without it, plus the changes that VASP finds in r²SCAN+U, since our DFT code can't add it with our PAW files that hold 4f electrons in the core.", "r²SCAN+U can choose the wrong magnetic order, or give one to a crystal that really has none."], "caution": "Some of these results are doubtful; see the notes after them.", "values": {"electron_mass_mₑ": 17, "electron_masses_by_direction_mₑ": {"at 3° from a": 6.5, "at 4° from the normal to the ac plane": "over 50", "at 16° from c": "over 50"}, "electron_density_of_states_mass_mₑ": 8.1, "effective_density_of_conduction_states_at_300_K_per_cm3": 5.7e+20, "conduction_bottom_at": "Γ", "distance_to_the_next_conduction_band_of_its_spin_eV": 0.34, "distance_to_the_conduction_bottom_of_the_other_spin_eV": 0.41, "hole_mass_mₑ": 14, "hole_masses_by_direction_mₑ": {"along a": 5.6, "at 14° from [01−1]": 31, "at 12° from [1−1−1]": "over 50"}, "hole_density_of_states_mass_mₑ": 7.3, "effective_density_of_valence_states_at_300_K_per_cm3": 5e+20, "valence_top_at": "zone-boundary point k = (0.5, 0, 0.5)", "distance_to_the_next_valence_band_of_its_spin_eV": 0.06, "distance_to_the_valence_top_of_the_other_spin_eV": 0.09}, "structure": {"cell": {"a": 5.381, "b": 7.978, "c": 8.253, "alpha": 64.88, "beta": 72.52, "gamma": 86.88}, "sites": [["Nd", "2i", 0.092, 0.2499, 0.518], ["Co", "1a", 0, 0, 0], ["Te", "2i", 0.4777, 0.7347, 0.1542], ["S", "2i", 0.2162, 0.7519, 0.7537], ["O", "2i", 0.0662, 0.5959, 0.7656], ["O", "2i", 0.1183, 0.7806, 0.9257], ["O", "2i", 0.179, 0.919, 0.5883], ["O", "2i", 0.2519, 0.9241, 0.1616], ["O", "2i", 0.2554, 0.5694, 0.3897], ["O", "2i", 0.2824, 0.1891, 0.7606], ["O", "2i", 0.4958, 0.7206, 0.7201]], "relaxed_in": "r²SCAN+U (U = 2.3 eV on Co)", "starting_structure": "a calculated one from the Materials Project"}, "ground_state": {"method": "r²SCAN+U", "program": "our DFT code", "energy_above_hull_meV_per_atom": 0, "magnetic_order_without_4f_moments": "ferromagnetic", "kind_of_order_is_decided_in_this_method": false}, "notes_on_the_results": {"notes": ["Electrons, whose edge lies at Γ: 6.53 mₑ at 3° from a, 53 at 4° from the normal to the ac plane and 140 at 16° from c, with a harmonic mean of 16.8. Their density-of-states mass, that of one band with both spins which would hold as many carriers as all their valleys do, is 8.05 mₑ. At the edge's own wavevector, the next band of its spin lies 0.57 eV higher. Among the states within 0.1 eV of the edge, that vertical distance falls to about 0.34 eV. The other spin's edge lies about 0.41 eV higher.", "Holes, whose edge lies at the zone-boundary point k = (0.5, 0, 0.5): 5.62 mₑ along a, 30.6 at 14° from [01−1] and 140 at 12° from [1−1−1], with a harmonic mean of 13.8. Their density-of-states mass, that of one band with both spins which would hold as many carriers as all their valleys do, is 7.31 mₑ. At the edge's own wavevector, the next band of its spin lies 0.26 eV lower. Among the states within 0.1 eV of the edge, that vertical distance falls to about 0.06 eV. The other spin's edge lies about 0.09 eV lower.", "The remaining notes are on the crystal's structure and ground state.", "The magnetic order is undecided, since the lowest states are too close to rank with confidence.", "The gap depends on the order: in r²SCAN+U and on the same k-points, another state, with opposed spins and no net moment, has a gap that is 0.10 eV wider."], "on_the_method": {"known_error": "We have no test on magnets or on bands as narrow as its electrons' and holes', whose masses depend strongly on the functional and the U, and whose real carriers often hop as small polarons."}}, "run_times": {"this_property": ["Our DFT code, r²SCAN+U single point with band energies, 5 runs (21 atoms, 160 k-points, spin-polarised): from 36 s (bands at 1 k-point) to 79 s (bands at 320 k-points) on 16 vCPUs (AMD EPYC), summing to 5.3 min.", "BoltzTraP2, band interpolation and Boltzmann transport (21 atoms, 6 bands, 362 irreducible k-points): 5 s on 4 vCPUs (Intel Xeon).", "Together these used 85 vCPU-minutes."]}}